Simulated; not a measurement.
{"formula": "Ag2SnSeS2", "space_group": "Cmc2_1", "property": "infrared spectrum", "method": {"name": "r²SCAN+rVV10, from the harmonic vibrations at Γ and the Born charges, with the response to a field in r²SCAN", "program": "dft", "known_error": "In our tests of r²SCAN on 200 measured infrared and Raman lines of 41 crystals, half of the frequencies were within 1.6% and nine in ten within 7%, soft ones worst, but no intensity was compared with a measurement."}, "notes": ["By symmetry, the optical modes are 8A2, seen in Raman spectra alone; and 9A1 + 7B1 + 9B2, seen in both Raman and infrared spectra.", "The lines are at their harmonic, transverse frequencies. Stability away from Γ wasn't calculated. Only some are described one by one, mostly the strongest. Intensities are areas, averaged over directions and for a mole of the formula as it's written. A relative one has the largest as 100, and is null where symmetry forbids the line. Brackets give the direction of the field that is absorbed. Only the main shares of the kinetic energy are given. A line with no motion named may still stretch bonds.", "The values leave out spin–orbit coupling.", "The remaining notes are on the crystal's structure and ground state.", "r²SCAN+rVV10 puts Cu's and Ag's filled d levels too high, so such a compound's gap is typically 0.6 to 1.1 eV too narrow, and can close."], "caution": "Some of these results are doubtful; see the notes after them.", "structure": {"cell": {"a": 12.282, "b": 7.174, "c": 6.843}, "sites": [["Ag", "8b", 0.1741, 0.1448, 0], ["Sn", "4a", 0, 0.3286, 0.4623], ["Se", "4a", 0, 0.3274, 0.845], ["S", "8b", 0.164, 0.1797, 0.3644]], "relaxed_in": "r²SCAN+rVV10", "starting_structure": "a calculated one from the Alexandria database"}, "values": {"infrared_active_lines": 25, "strongest_line_cm-1": null}, "ground_state": {"method": "r²SCAN+rVV10", "program": "dft", "energy_above_hull_meV_per_atom": 40, "magnetic_order": "none"}, "notes_on_the_results": {"notes": ["The response to a field didn't converge with the k-points. The DFT code puts the error of ε∞ at 0.62. So the spectrum's numbers are only as calculated, and none but the number of lines counts as a value.", "Of the other modes, the infrared spectrum allows those at 23, 28, 43, 49, 49, 59, 67, 96, 97, 102, 115, 131, 226, 240, 243 and 250 cm⁻¹, and forbids those at 24, 55, 117, 121, 223, 236 and 363 cm⁻¹.", "The second strongest line, at 194 cm⁻¹, is 99% as strong as the strongest, so a small error could make them change places.", "The Born charges, as means over directions and each element's atoms, are 1.15 for Ag, 3.12 for Sn, −1.87 for Se and −1.78 for S.", "The highest longitudinal wave lies at 381 cm⁻¹."]}, "run_times": {"this_property": ["r²SCAN+rVV10 finite-difference Γ-point phonons with their ground state (12 atoms, 128 k-points): 5.4 min on 16 vCPUs (AMD EPYC).", "r²SCAN DFPT permittivity and Born charges with their ground state (12 atoms, 128 k-points, 1,024-point k-mesh for the field's response in a reduced basis): 4.3 min on 16 vCPUs (AMD EPYC).", "r²SCAN DFPT permittivity and Born charges with their ground state (12 atoms, 576 k-points, 3,072-point k-mesh for the field's response in a reduced basis): 48 min on 32 vCPUs (AMD EPYC).", "Together these used 28 vCPU-hours."]}}